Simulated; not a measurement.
{"formula": "Sc4Rh2Pd", "space_group": "R-3m", "property": "Bader charges", "method": {"name": "r²SCAN, with Bader's analysis of the density", "program": "our DFT code", "known_error": "In our tests on over 100 crystals, our DFT code's and VASP's mean charges of an element differed by 0.01 e in the median, and by about 0.3 e at most, in perchlorates, where our DFT code's match a calculation with all the electrons."}, "notes": ["Sites are numbered by element in the order of the structure's list, and are given only where an element's atoms differ by 0.05 e or more.", "A Bader charge is not an oxidation state: in a salt it's usually smaller, and in an alloy it also counts how the atoms share the space.", "Our own script averages the atoms' charges, and gives any maximum of the density on a bond between two like atoms of a non-metal or metalloid to those atoms.", "Electrons between the atoms, as in an electride, count as an atom's unless the density has a maximum there."], "structure": {"cell": {"a": 4.541, "c": 22.188}, "sites": [["Sc", "6c", 0, 0, 0.1279], ["Sc", "6c", 0, 0, 0.3793], ["Rh", "6c", 0, 0, 0.2522], ["Pd", "3a", 0, 0, 0]], "relaxed_in": "r²SCAN", "starting_structure": "a calculated one from the Alexandria database"}, "values": {"mean_charges_e": {"Sc": 1.5, "Rh": -2.28, "Pd": -1.44}, "charges_of_unlike_sites_e": {"Sc1": 1.47, "Sc2": 1.53}, "mean_basin_volumes_Å3": {"Sc": 11.8, "Rh": 31.1, "Pd": 22.7}}, "ground_state": {"method": "r²SCAN", "program": "our DFT code", "energy_above_hull_meV_per_atom": 36, "magnetic_order": "none"}, "run_times": {"this_property": ["Our DFT code, r²SCAN single point with Bader charges (7 atoms, 864 k-points): 19 s on 4 vCPUs (AMD EPYC)."]}}